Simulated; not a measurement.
{"formula": "C30H28N2O4", "space_group": "P-1", "property": "electric field gradients and quadrupole couplings", "method": {"name": "r²SCAN+rVV10", "program": "dft", "known_error": "In our tests on 74 crystals, 83 quadrupole couplings of various elements lay typically 10% from the measured ones, and within 25% four times in five, though small ones can be far off."}, "notes": ["The gradients are for atoms at rest. Vzz is the tensor's principal value of largest size. A coupling is the size of eQVzz/h, for the isotope's tabulated quadrupole moment Q (Stone, IAEA, INDC(NDS)-0833, 2021). A site's number counts its element's sites in the structure's order.", "Our tests had no ²H, and no ¹⁴N in a molecule. Where water or a CH₃, NH₃ or NH₄ group turns, a measured coupling is an average, and can be far smaller.", "The remaining notes are on the crystal's structure and ground state.", "In a crystal of molecules, the gap in r²SCAN+rVV10 was typically 35 to 45% narrower than by G₀W₀ in our tests."], "structure": {"cell": {"a": 5.793, "b": 8.231, "c": 12.756, "alpha": 71.89, "beta": 83.07, "gamma": 80.05}, "sites": [["C", "2i", 0.0108, 0.345, 0.4816], ["C", "2i", 0.1079, 0.6383, 0.4197], ["C", "2i", 0.1152, 0.4764, 0.4041], ["C", "2i", 0.1164, 0.4451, 0.2151], ["C", "2i", 0.1414, 0.8329, 0.2222], ["C", "2i", 0.1577, 0.9516, 0.3763], ["C", "2i", 0.2224, 0.7881, 0.3395], ["C", "2i", 0.2664, 0.3336, 0.0458], ["C", "2i", 0.2884, 0.3587, 0.1462], ["C", "2i", 0.3148, 0.7936, 0.8426], ["C", "2i", 0.3347, 0.8189, 0.9442], ["C", "2i", 0.4559, 0.333, 0.3087], ["C", "2i", 0.459, 0.2434, 0.001], ["C", "2i", 0.4933, 0.2954, 0.2011], ["C", "2i", 0.4911, 0.7415, 0.3365], ["H", "2i", -0.0323, 0.9918, 0.3826], ["H", "2i", 0.0231, 0.2253, 0.4618], ["H", "2i", 0.0498, 0.149, 0.7776], ["H", "2i", 0.108, 0.3812, 0.0021], ["H", "2i", 0.2116, 0.7332, 0.183], ["H", "2i", 0.1558, 0.8418, 0.7993], ["H", "2i", 0.2055, 0.9525, 0.171], ["H", "2i", 0.1876, 0.8883, 0.9812], ["H", "2i", 0.2274, 0.9346, 0.4553], ["H", "2i", 0.2364, 0.0555, 0.3144], ["H", "2i", 0.4299, 0.1468, 0.7168], ["H", "2i", 0.4465, 0.2223, 0.9222], ["H", "2i", 0.4482, 0.2904, 0.5809], ["H", "2i", 0.4445, 0.367, 0.6961], ["O", "2i", 0.083, 0.4861, 0.8031], ["O", "2i", 0.4182, 0.7145, 0.6155], ["N", "2i", 0.2316, 0.433, 0.3085]], "relaxed_in": "r²SCAN+rVV10", "starting_structure": "a measured one from the Crystallography Open Database"}, "values": {"sites": {"C1": {"Vzz_1e21_V_per_m2": 2.71, "asymmetry": 0.1}, "C2": {"Vzz_1e21_V_per_m2": 2.72, "asymmetry": 0.21}, "C3": {"Vzz_1e21_V_per_m2": -2.77, "asymmetry": 0.72}, "C4": {"Vzz_1e21_V_per_m2": 3.34, "asymmetry": 0.73}, "C5": {"Vzz_1e21_V_per_m2": 0.63, "asymmetry": 0.21}, "C6": {"Vzz_1e21_V_per_m2": 0.62, "asymmetry": 0.54}, "C7": {"Vzz_1e21_V_per_m2": 0.66, "asymmetry": 0.54}, "C8": {"Vzz_1e21_V_per_m2": 3.39, "asymmetry": 0.11}, "C9": {"Vzz_1e21_V_per_m2": 2.49, "asymmetry": 0.58}, "C10": {"Vzz_1e21_V_per_m2": 3.27, "asymmetry": 0.04}, "C11": {"Vzz_1e21_V_per_m2": 3.14, "asymmetry": 0.08}, "C12": {"Vzz_1e21_V_per_m2": 3.31, "asymmetry": 0.79}, "C13": {"Vzz_1e21_V_per_m2": 3.32, "asymmetry": 0.02}, "C14": {"Vzz_1e21_V_per_m2": 2.53, "asymmetry": 0.54}, "C15": {"Vzz_1e21_V_per_m2": 0.99, "asymmetry": 0.55}, "H1": {"Vzz_1e21_V_per_m2": 2.74, "asymmetry": 0.01, "isotope": "2H", "quadrupole_coupling_size_MHz": 0.19, "highest_NQR_line_MHz": 0.143}, "H2": {"Vzz_1e21_V_per_m2": 2.9, "asymmetry": 0.1, "isotope": "2H", "quadrupole_coupling_size_MHz": 0.201, "highest_NQR_line_MHz": 0.155}, "H3": {"Vzz_1e21_V_per_m2": 2.81, "asymmetry": 0.03, "isotope": "2H", "quadrupole_coupling_size_MHz": 0.194, "highest_NQR_line_MHz": 0.147}, "H4": {"Vzz_1e21_V_per_m2": 2.88, "asymmetry": 0.05, "isotope": "2H", "quadrupole_coupling_size_MHz": 0.199, "highest_NQR_line_MHz": 0.152}, "H5": {"Vzz_1e21_V_per_m2": 2.91, "asymmetry": 0.02, "isotope": "2H", "quadrupole_coupling_size_MHz": 0.201, "highest_NQR_line_MHz": 0.152}, "H6": {"Vzz_1e21_V_per_m2": 2.88, "asymmetry": 0.04, "isotope": "2H", "quadrupole_coupling_size_MHz": 0.199, "highest_NQR_line_MHz": 0.151}, "H7": {"Vzz_1e21_V_per_m2": 2.74, "asymmetry": 0.03, "isotope": "2H", "quadrupole_coupling_size_MHz": 0.19, "highest_NQR_line_MHz": 0.144}, "H8": {"Vzz_1e21_V_per_m2": 2.88, "asymmetry": 0.05, "isotope": "2H", "quadrupole_coupling_size_MHz": 0.199, "highest_NQR_line_MHz": 0.152}, "H9": {"Vzz_1e21_V_per_m2": 2.75, "asymmetry": 0.01, "isotope": "2H", "quadrupole_coupling_size_MHz": 0.19, "highest_NQR_line_MHz": 0.143}, "H10": {"Vzz_1e21_V_per_m2": 2.83, "asymmetry": 0.03, "isotope": "2H", "quadrupole_coupling_size_MHz": 0.196, "highest_NQR_line_MHz": 0.148}, "H11": {"Vzz_1e21_V_per_m2": 2.79, "asymmetry": 0.04, "isotope": "2H", "quadrupole_coupling_size_MHz": 0.193, "highest_NQR_line_MHz": 0.146}, "H12": {"Vzz_1e21_V_per_m2": 2.85, "asymmetry": 0.05, "isotope": "2H", "quadrupole_coupling_size_MHz": 0.197, "highest_NQR_line_MHz": 0.15}, "H13": {"Vzz_1e21_V_per_m2": 2.75, "asymmetry": 0.03, "isotope": "2H", "quadrupole_coupling_size_MHz": 0.19, "highest_NQR_line_MHz": 0.144}, "H14": {"Vzz_1e21_V_per_m2": 2.83, "asymmetry": 0.03, "isotope": "2H", "quadrupole_coupling_size_MHz": 0.195, "highest_NQR_line_MHz": 0.148}, "O1": {"Vzz_1e21_V_per_m2": -16.0, "asymmetry": 0.09, "isotope": "17O", "quadrupole_coupling_size_MHz": 9.92, "highest_NQR_line_MHz": 2.97}, "O2": {"Vzz_1e21_V_per_m2": -15.9, "asymmetry": 0.15, "isotope": "17O", "quadrupole_coupling_size_MHz": 9.84, "highest_NQR_line_MHz": 2.94}, "N": {"Vzz_1e21_V_per_m2": -7.43, "asymmetry": 0.16, "Vzz_axis": "at 87° to its shortest bond (to C)", "isotope": "14N", "quadrupole_coupling_size_MHz": 3.67, "highest_NQR_line_MHz": 2.9}}}, "ground_state": {"method": "r²SCAN+rVV10", "program": "dft", "energy_above_hull_meV_per_atom": 161, "magnetic_order": "none"}, "notes_on_the_results": {"notes": ["By Löwdin's projections, N's p orbital along the axis of Vzz holds 1.56 electrons, and the two across it 1.19 each on average. These counts move charge from anions to cations, so they compare only between sites with like neighbours, and to about 0.03 electron. In our tests such counts followed large changes of a gradient, but not always those of about 10%."]}, "run_times": {"this_property": ["r²SCAN+rVV10 single point with electric field gradients (64 atoms, 84 k-points): 29 s on 16 vCPUs (AMD EPYC).", "r²SCAN+rVV10 single point (64 atoms, 84 k-points): 43 s on 16 vCPUs (AMD EPYC).", "Together these used 19 vCPU-minutes."]}}